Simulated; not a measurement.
{"formula": "FrRu2O8", "space_group": "R-3m", "property": "relaxed structure and formation energy", "method": {"name": "r²SCAN", "program": "dft", "known_error": "On oxides and halides in our tests, it missed measured formation enthalpies by 0.07 eV per atom and volumes by 1% on average."}, "notes": ["The values with spin–orbit coupling rest on a further run, with no atom moved and the spins started along c. All the others leave it out.", "The hull is built from a list of measured and predicted phases of these elements, in the same method. Most of those were relaxed by a learned potential and then loosely by DFT, which in a few left the potential's cell as it was.", "The states at the Fermi level are averaged over about 0.1 eV.", "A label such as O1 counts that element's sites, in the structure's order.", "The formation energy is relative to bcc Fr (a calculated form, as the solid has never been made), hcp Ru and O₂ molecules.", "Nearly all the compounds of Fr from which the hull is built are copies of like elements' compounds, so a missing competing phase is likelier than usual.", "Francium has no stable isotope, so this crystal is radioactive.", "Without a U, r²SCAN can turn an insulating oxide or halide with moments into a metal.", "r²SCAN can give a metal moments that are too large, or that the real one lacks, and can choose the wrong order."], "values": {"formation_energy_eV_per_atom": -0.966, "energy_above_hull_meV_per_atom": 25, "band_gap_eV": 0.0, "states_at_fermi_level_per_eV_per_atom": 0.67, "unenhanced_sommerfeld_coefficient_mJ_per_K2_per_mol_of_atoms": 1.57, "density_g_per_cm3": 4.3, "volume_Å3_per_atom": 19.41, "magnetic_order": "ferromagnetic", "kind_of_order_is_decided_in_this_method": true, "net_moment_μB_per_formula_unit": 1.0, "formation_energy_with_spin_orbit_eV_per_atom": -0.967, "band_gap_with_spin_orbit_eV": 0.0, "states_at_fermi_level_with_spin_orbit_per_eV_per_atom": 0.66, "dimensions_of_bonding": 3, "is_polar": false, "nearest_neighbours_Å": {"Ru–O": 1.7, "Fr–O": 3.19}, "neighbours": {"Fr": "14 O (2 at 3.19 and 12 at 3.36 Å)", "Ru": "4 O (3 at 1.70 and 1 at 1.71 Å) [RuO₄ tetrahedron]", "O1": "1 Ru at 1.71 Å and 1 Fr at 3.19 Å", "O2": "1 Ru at 1.70 Å and 2 Fr at 3.36 Å"}, "lowest_mixture_of_other_formulas": [{"formula": "FrRuO4", "space_group": "Pnma", "share_of_atoms": 0.545, "formation_energy_eV_per_atom": -1.208, "structure_is_by_analogy": true}, {"formula": "Ru2O5", "space_group": "C2/c", "share_of_atoms": 0.318, "formation_energy_eV_per_atom": -1.031, "structure_is_from": "Alexandria"}, {"formula": "O2", "space_group": "C2/m", "share_of_atoms": 0.136, "formation_energy_eV_per_atom": -0.028, "structure_is_from": "the Materials Project"}], "energy_above_that_mixture_meV_per_atom": 25}, "structure": {"cell": {"a": 5.885, "c": 21.353}, "sites": [["Fr", "3a", 0, 0, 0], ["Ru", "6c", 0, 0, 0.2295], ["O", "6c", 0, 0, 0.1495], ["O", "18h", 0.1564, 0.8436, 0.2574]], "relaxed_in": "r²SCAN", "before_relaxation": {"source": "a guess, made by putting other elements into another crystal's structure, with its cell estimated from like compounds, by learned potentials and a fit to DFT's volumes", "space_group": "C2/m", "cell": {"a": 10.751, "b": 5.774, "c": 7.54, "beta": 115.21}, "sites": [["Fr", "2a", 0, 0, 0], ["Ru", "4i", 0.2244, 0, 0.6954], ["O", "4i", 0.1552, 0, 0.4437], ["O", "4i", 0.4008, 0, 0.7899], ["O", "8j", 0.1724, 0.2418, 0.7779]]}}, "notes_on_the_results": {"notes": ["DFT reaches this structure both by itself and after a learned potential has taken the relaxation's first steps. No distortion of lower symmetry was looked for, except any that an order of spins or orbitals brings, so the crystal may be unstable against one.", "The crystal's relaxation began in space group C2/m with 11 atoms in the primitive cell, and ended within 0.03 Å of the higher symmetry of space group R-3m.", "Another structure of this formula, one built by analogy with a form of CsRu₂O₈, in space group C2/m, is level with the crystal, and has nearly the same volume.", "Its Fermi level lies about 0.2 eV above a gap of about 2.6 eV, with 1 electron between them for every 11 atoms."]}, "run_times": {"relaxation_and_ground_state": ["The learned potential PET-MAD, first guess at the structure, which DFT may not use (11 atoms): 12 s on 4 vCPUs (AMD EPYC).", "r²SCAN single point, 3 runs (11 atoms): from 15 s (144 k-points, light settings) to 42 s (48 k-points, spin-polarised) on 4 vCPUs (Intel Xeon), summing to 98 s.", "r²SCAN single point, 12 runs (spin-polarised, light settings): from 12 s (11 atoms, 144 k-points) to 3.1 min (44 atoms, 60 k-points) on 16 vCPUs, summing to 8.8 min.", "r²SCAN relaxation, 9 runs: from 39 s (11 atoms, 576 k-points, spin-polarised, 2 steps) to 12 min (44 atoms, 144 k-points, spin-polarised, 2 steps) on 16 vCPUs, summing to 40 min.", "r²SCAN single point with band energies, 2 runs (11 atoms, 576 k-points, spin-polarised): 31 s (bands at 49 k-points) and 72 s (bands at 298 k-points) on 16 vCPUs.", "r²SCAN single point with density of states (11 atoms, 100 k-points, 800-point k-mesh for the density of states, spin-polarised): 24 s on 16 vCPUs (Intel Xeon).", "r²SCAN+SOC single point with density of states (11 atoms, 100 k-points, 800-point k-mesh for the density of states): 2.5 min on 16 vCPUs (Intel Xeon).", "Together these used 14 vCPU-hours."]}}